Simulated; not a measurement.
{"formula": "MoO2(NO3)2", "space_group": "P2_1/c", "property": "lattice thermal conductivity", "of": {"temperature_K": 600}, "method": {"name": "the phonons' Boltzmann equation by relaxation times, with three-phonon and isotope scattering, and wave-like tunnelling between branches, on forces from r²SCAN+rVV10", "program": "The DFT code and phono3py 4.13, with our own scripts for the force constants", "known_error": "In our tests near 300 K, some in PBEsol, crystals that were too anharmonic for this method or had imaginary modes came out at 0.3 to 4 times the measured value."}, "notes": ["The crystal is taken as perfectly ordered, and any mixing of its elements on one kind of site, as in a solid solution, would usually lower the conductivity, and greatly if their masses differ widely.", "An element's sites are numbered in the order in which the structure lists them.", "Wavevectors q are in the reciprocal axes of the conventional cell.", "The remaining notes are on the crystal's structure and ground state.", "In a wide-gap oxide of Ti, V, Nb, Ta, Mo or W, the gap in r²SCAN+rVV10 is typically 0 to 15% below the measured edge of absorption, by our tests."], "caution": "Some of these results are doubtful; see the notes after them.", "structure": {"cell": {"a": 8.293, "b": 5.155, "c": 14.61, "beta": 111.8}, "sites": [["Mo", "4e", 0.0618, 0.141, 0.1714], ["N", "4e", 0.2234, 0.6689, 0.9571], ["N", "4e", 0.3541, 0.1283, 0.7736], ["O", "4e", 0.022, 0.6282, 0.733], ["O", "4e", 0.0757, 0.5519, 0.9286], ["O", "4e", 0.1359, 0.0098, 0.0898], ["O", "4e", 0.2092, 0.6103, 0.4113], ["O", "4e", 0.2403, 0.0321, 0.695], ["O", "4e", 0.3037, 0.149, 0.2947], ["O", "4e", 0.3536, 0.5878, 0.0159], ["O", "4e", 0.4872, 0.0265, 0.821]], "relaxed_in": "r²SCAN+rVV10", "starting_structure": "a calculated one from the Materials Project"}, "values": {"conductivity_W_per_m_K": null}, "ground_state": {"method": "r²SCAN+rVV10", "program": "dft", "energy_above_hull_meV_per_atom": 0, "magnetic_order": "none"}, "notes_on_the_results": {"notes": ["The conductivity isn't settled, since the fitted force constants give imaginary phonons, among them one of 13i cm⁻¹ at q = (1/2, 0, 0) (in the Brillouin zone of P2_1/c), with 61% of its kinetic energy on O (16% on O7), 25% on Mo and 14% on N, so the crystal may be unstable at 0 K in this method, though the error from the fit or the k-points can be as large in a soft mode.", "With the imaginary modes simply left out, phono3py gives 0.56 W/(m K) at 600 K, as a mean over directions, with principal values from 0.43 to 0.67. That is by relaxation times and tunnelling, and without four-phonon scattering. It may be far off, and counts as no value. In our test in DFT, five real crystals with modes of up to 110i cm⁻¹ came out at 0.3 to 1.9 times their measured conductivities.", "Its harmonic spectrum, by frozen waves, leaves it unsettled whether any mode is imaginary. The lowest came out at 4i cm⁻¹ at q = (1/2, 0, 0)."]}, "run_times": {"this_property": ["Drawing of randomly displaced supercells: 8 s on 4 vCPUs (AMD EPYC).", "r²SCAN+rVV10 single point, 74 runs: from 10 s (132 atoms, 2 k-points) to 53 s (220 atoms, 4 k-points) on 16 vCPUs, summing to 27 min.", "r²SCAN DFPT permittivity and Born charges with their ground state (44 atoms, 18 k-points, further k-points of its own for the field's response): 38 s on 16 vCPUs (Intel Xeon).", "phono3py, harmonic phonons, after a fit of force constants to given forces (44 atoms, 105 q-points): 13 min on 16 vCPUs (AMD EPYC).", "phono3py, phonon Boltzmann transport by relaxation times with three-phonon scattering, after a fit of force constants to given forces (44 atoms, 105 q-points): 17 min on 16 vCPUs (AMD EPYC).", "Together these used 15 vCPU-hours."]}}